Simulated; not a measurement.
{"formula": "NdMn4Al8", "space_group": "I4/mmm", "property": "electric field gradients and quadrupole couplings", "method": {"name": "r²SCAN", "program": "our DFT code", "known_error": "In our tests on 74 crystals, none a known magnet or with a U, 83 quadrupole couplings lay typically 10% from the measured ones, but small ones can be far off, and in four salts with nearly degenerate d orbitals Fe's Mössbauer splittings were mostly 1.6 to 3 times too large."}, "notes": ["The gradients are for atoms at rest. Vzz is the tensor's principal value of largest size. A coupling is the size of eQVzz/h, for the isotope's tabulated quadrupole moment Q (Stone, IAEA, INDC(NDS)-0833, 2021). A site's number counts its element's sites in the structure's order.", "The gradients are those of the magnetic state, whose order, uneven filling of the orbitals or slight distortion can give a site a gradient or an asymmetry that the structure's symmetry forbids. Where it makes a site's atoms differ, the largest is given. An NQR line leaves out the hyperfine field of that order, which would split it.", "In our tests on five metals of lanthanides with 4f in the core, each relaxed in both codes, our DFT code's and VASP's gradients at atoms other than the lanthanide and Pt differed by up to a quarter, and small ones and their asymmetries by more.", "Any hyperfine field from the 4f moments of Nd is left out.", "The remaining notes are on the crystal's structure and ground state.", "Nd is calculated as trivalent, with its 4f electrons held in the core, so their moment and levels are left out. Its PAW file is pslibrary's, regenerated with an added f projector that was set by agreement with VASP.", "A non-collinear magnetic order, of which none was calculated, may be lower.", "r²SCAN can give a metal moments that are too large, or that the real one lacks, and can choose the wrong order."], "caution": "Some of these results are doubtful; see the notes after them.", "structure": {"cell": {"a": 8.976, "c": 5.118}, "sites": [["Nd", "2a", 0, 0, 0], ["Mn", "8f", 0.25, 0.25, 0.25], ["Al", "8i", 0.3444, 0, 0], ["Al", "8j", 0.2762, 0.5, 0]], "relaxed_in": "r²SCAN", "starting_structure": "a calculated one from the Materials Project"}, "values": {"sites": {"Nd": {"Vzz_1e21_V_per_m2": null}, "Mn": {"Vzz_1e21_V_per_m2": -3.14, "asymmetry": 0.56, "isotope": "55Mn", "quadrupole_coupling_size_MHz": 25.0, "highest_NQR_line_MHz": 7.12}, "Al1": {"Vzz_1e21_V_per_m2": -2.04, "asymmetry": 0.41, "Vzz_axis": "at right angles to c", "isotope": "27Al", "quadrupole_coupling_size_MHz": 7.24, "highest_NQR_line_MHz": 2.11}, "Al2": {"Vzz_1e21_V_per_m2": 3.01, "asymmetry": 0.72, "Vzz_axis": "at right angles to c", "isotope": "27Al", "quadrupole_coupling_size_MHz": 10.7, "highest_NQR_line_MHz": 2.96}}}, "ground_state": {"method": "r²SCAN", "program": "our DFT code", "energy_above_hull_meV_per_atom": 9, "magnetic_order_without_4f_moments": "antiferromagnetic"}, "notes_on_the_results": {"notes": ["In 10²¹ V/m², Vzz comes out as +3.81 (asymmetry 0.00) at Nd. That isn't given as a value, since the 4f electrons are frozen as a round shell, which leaves out their own gradient.", "By Löwdin's projections, Al1's p orbital along the axis of Vzz holds 0.87 electrons, and the two across it 0.71 each on average; Al2's p orbital along the axis of Vzz holds 0.67 electrons, and the two across it 0.86 each on average. These counts move charge from anions to cations, so they compare only between sites with like neighbours, and to about 0.03 electron. In our tests an imbalance of under 0.2 electron followed the gradient poorly.", "At Mn, a coarser mesh of k-points may change the gradient by up to a quarter, or by 0.04 × 10²¹ V/m² where it is small.", "The remaining notes are on the crystal's structure and ground state.", "Against the structure on which the magnetic orders were first compared, the lowest one's relaxation strains the crystal by up to 2.0% and shifts atoms by up to 0.04 Å."]}, "run_times": {"this_property": ["Our DFT code, r²SCAN single point with electric field gradients, 2 runs (26 atoms, spin-polarised): 16 s (128 k-points) and 22 s (250 k-points) on 16 vCPUs (AMD EPYC).", "Our DFT code, r²SCAN single point (26 atoms, 324 k-points, spin-polarised): 28 s on 16 vCPUs (AMD EPYC).", "Together these used 18 vCPU-minutes."]}}